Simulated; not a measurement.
{"material": "amorphous SiO₂/largely crystalline HfO₂ with an oxide layer of 75% Li and 25% Mo", "family": "dipole layers between amorphous silica and largely crystalline hafnia", "design": {"dopant": "Mo", "codopant": "Li", "share": 75}, "added_cations_1e14_per_cm2": {"Li": 5.44, "Mo": 1.81}, "method": "Learned potentials made this structure. NEP89 quenched the two films, and PET-MAD relaxed them, and then, with every mass set to 25 u, melted the middle of the stack at 5000 K, held it at 3200 K for 4.5 ps, cooled it to 1400 K in 9 ps and then to 100 K, and relaxed it. r²SCAN at 500 eV (PAW, Γ point, dipole correction) then relaxed it for up to 12 steps, towards 0.12 eV/Å. Atoms tagged 0 stayed where the potentials put them, and those tagged 2 moved as one body. The undoped stacks' and crystalline oxides' values were calculated beforehand in the DFT code, with the same PAW files. A threshold shift is the vacuum step of a blank, which is the same stack with a layer of HfO₂, less this stack's.", "check_against_measurements": "This method missed its check: for six elements, differences between mean shifts were 0.32 V off, where 0.25 was allowed and predicting no change gives 0.44. That supports a large change's direction, and not its size. The other quantities are unchecked. No measured shift was compared for Li. No measured shift was compared for Mo.", "limits": "There is no silicon channel, gate metal or fixed charge, and the layer was put at the interface by hand. The potentials have no explicit long-range electrostatics. PET-MAD's energies favour large dipoles more than r²SCAN's do, so it probably exaggerates differences between layers. The slab's free faces can set its gap. The melt's height is fixed by an assumed volume for each oxide, which the added thickness mostly repeats.", "note": "This is one small glass. Its step scatters from glass to glass by 0.6 to 1.2 V, depending on the layer, so only the mean of many is a prediction. A state's shares are as the DFT code divides it among the atoms, and another division would give other shares.", "zero_of_the_shifts": "The blank only adds HfO₂ to HfO₂, which should shift nothing, yet its vacuum step lies 0.26 ± 0.05 V from that of the stack with no layer, for an unknown cause. So the zero of these shifts is unsure by about that much, and those from the blank were mostly more negative than the measured ones.", "threshold_shift_of_all_cells_V": {"mean": -0.818, "standard_error": 0.082, "cells": 128, "mean_from_the_stack_with_no_layer": -0.553}, "r2SCAN": {"vacuum_step_hafnia_less_silica_eV": -0.516, "slab_gap_eV": 2.565, "highest_filled_state_shares": {"O": 0.95, "Si": 0.0, "Hf": 0.05, "Mo": 0.0, "Li": 0.0}, "lowest_empty_state_shares": {"O": 0.36, "Si": 0.01, "Hf": 0.04, "Mo": 0.58, "Li": 0.01}, "threshold_shift_V": -0.232, "largest_force_left_eV_per_angstrom": 0.535, "dopants": {"Li": {"effective_coordination_number": 3.57, "oxygen_bond_angstrom": 1.977, "share_of_its_oxygens_on_Si": 0.52, "share_of_its_oxygens_on_Hf": 0.62}, "Mo": {"effective_coordination_number": 4.55, "oxygen_bond_angstrom": 1.823, "share_of_its_oxygens_on_Si": 0.1, "share_of_its_oxygens_on_Hf": 0.8}}, "Si_O_Si_bridges": 43, "oxygens_on_one_Si": 11, "O_O_bonds": 0}, "structure_from_the_learned_potentials": {"cell_angstrom": [10.5, 10.5, 28.0], "elements": "O Si Si O Si Si O O O O O O O O Si Si O Si O O Si O Si O O O O O O O O O Si Si Si Si O Si O O O O O O O O O Si Si Si O O Si O Si Si Si O O Si O Si O O O O O O O O Si O O O O Hf O Hf Hf O O Hf O O Hf O O O O O O O O O Hf O O O O Hf Hf O Hf Hf Hf O O Hf O Hf O O Hf Hf Hf O Hf O Hf Hf O Hf O O O O O O O O O O O O Hf O O Hf O O Hf Hf O O Mo O Li O O Li Li O O O Mo O Li Li O Li O", "tags": "00111101010010011110101010000111100000111001111110000100010111100000100121211221211121122222111212121221122221222221121211111112212111122221121211111111111111111", "positions_angstrom": [[3.792, 8.636, 7.639], [7.759, 6.128, 5.906], [9.419, 1.139, 9.367], [4.755, 0.481, 14.72], [0.016, 8.75, 8.916], [4.737, 9.874, 10.768], [2.529, 9.743, 5.71], [3.907, 5.017, 9.772], [0.84, 8.974, 7.513], [9.702, 7.333, 8.964], [9.82, 1.981, 8.042], [0.315, 0.647, 6.022], [0.981, 8.788, 10.198], [5.934, 2.507, 5.616], [5.158, 8.145, 8.38], [5.29, 9.675, 13.885], [7.967, 3.546, 11.896], [3.216, 1.085, 9.016], [2.582, 3.779, 14.142], [5.305, 6.587, 7.998], [1.434, 2.132, 11.101], [7.894, 6.068, 7.517], [4.632, 4.88, 11.26], [7.062, 10.428, 5.57], [6.358, 3.154, 9.73], [6.581, 5.103, 5.458], [7.075, 1.338, 7.768], [5.059, 8.904, 5.333], [7.426, 7.683, 5.497], [5.113, 8.49, 9.958], [4.665, 9.686, 12.349], [5.851, 0.519, 10.452], [7.326, 4.194, 10.545], [0.003, 4.905, 6.045], [1.467, 10.311, 6.795], [2.9, 5.617, 5.839], [6.392, 8.9, 7.638], [5.436, 4.038, 5.923], [4.254, 3.418, 11.91], [1.054, 5.938, 13.253], [7.981, 1.373, 10.021], [0.161, 3.307, 5.892], [8.515, 2.015, 5.719], [6.181, 5.282, 11.066], [1.759, 1.017, 12.193], [0.002, 1.637, 10.505], [2.488, 2.313, 9.843], [8.081, 3.786, 13.513], [6.325, 1.566, 9.204], [7.073, 1.446, 6.149], [10.377, 5.223, 7.644], [4.625, 1.343, 8.347], [3.629, 8.592, 6.003], [8.539, 4.938, 9.71], [6.535, 8.962, 5.999], [9.963, 1.967, 6.422], [4.356, 5.309, 8.263], [1.579, 3.67, 11.663], [9.2, 5.596, 5.324], [2.885, 4.09, 12.661], [3.313, 10.384, 10.147], [4.246, 1.358, 16.002], [9.541, 10.043, 9.068], [1.372, 5.433, 5.371], [4.016, 4.548, 5.252], [2.956, 5.472, 7.465], [5.168, 4.098, 7.539], [2.117, 0.875, 7.868], [9.44, 4.567, 13.988], [3.246, 7.139, 5.431], [9.157, 5.873, 8.497], [4.84, 2.817, 15.974], [4.305, 7.466, 22.748], [0.702, 3.785, 18.918], [0.808, 10.28, 22.703], [6.124, 10.122, 18.452], [7.798, 9.165, 19.159], [0.807, 3.66, 21.213], [4.308, 8.912, 21.226], [4.865, 8.366, 14.688], [6.059, 5.075, 20.731], [0.864, 7.676, 17.4], [0.647, 6.368, 18.929], [9.883, 9.344, 12.781], [4.306, 3.659, 21.215], [7.883, 2.391, 14.332], [8.15, 7.521, 15.201], [6.059, 10.325, 20.741], [0.806, 5.026, 22.688], [7.804, 10.28, 22.702], [7.809, 5.027, 22.688], [2.557, 5.074, 20.732], [4.308, 4.251, 19.073], [3.2, 6.396, 15.078], [2.769, 10.116, 18.522], [7.804, 2.222, 22.744], [5.469, 5.895, 16.949], [7.804, 7.467, 22.747], [9.128, 0.208, 15.391], [6.056, 6.322, 22.318], [8.518, 5.602, 15.481], [4.305, 2.22, 22.746], [0.807, 8.914, 21.228], [9.453, 10.205, 18.553], [8.72, 1.949, 16.255], [2.557, 2.545, 20.931], [9.557, 7.799, 20.936], [7.807, 8.913, 21.227], [9.555, 10.326, 20.746], [2.405, 5.068, 18.683], [6.056, 7.799, 20.935], [2.556, 10.326, 20.744], [9.556, 6.32, 22.318], [9.555, 1.078, 22.327], [2.556, 6.322, 22.318], [0.904, 9.261, 19.017], [9.467, 5.074, 18.516], [0.807, 2.222, 22.743], [8.633, 9.219, 14.334], [6.056, 1.074, 22.325], [2.877, 6.649, 17.658], [1.093, 9.654, 11.942], [4.507, 0.598, 17.449], [10.221, 1.407, 17.702], [7.79, 3.808, 19.156], [7.821, 6.263, 18.372], [2.096, 1.507, 18.498], [9.556, 2.547, 20.932], [4.311, 10.278, 22.7], [2.302, 3.921, 16.958], [4.308, 5.026, 22.688], [8.332, 3.991, 16.737], [0.771, 7.835, 15.213], [6.991, 4.794, 14.184], [4.446, 7.554, 16.52], [9.557, 5.074, 20.731], [6.055, 2.546, 20.932], [7.805, 3.661, 21.214], [2.557, 7.8, 20.936], [2.596, 8.946, 16.938], [6.24, 4.983, 18.581], [2.556, 1.077, 22.326], [7.684, 0.814, 17.698], [0.807, 7.466, 22.747], [1.4, 2.371, 17.059], [2.546, 1.424, 15.966], [2.118, 4.247, 9.64], [6.015, 8.681, 17.164], [9.647, 8.729, 17.296], [6.11, 3.285, 14.87], [7.327, 0.757, 11.802], [6.9, 9.85, 13.557], [3.517, 5.618, 12.227], [4.37, 9.151, 19.175], [1.937, 7.134, 14.082], [2.325, 8.509, 12.936], [3.665, 4.305, 15.602], [7.819, 7.913, 17.458], [10.138, 5.936, 16.696], [0.713, 4.029, 14.403], [0.128, 2.736, 15.768]]}, "structure_after_r2SCAN": {"cell_angstrom": [10.5, 10.5, 28.0], "elements": "O Si Si O Si Si O O O O O O O O Si Si O Si O O Si O Si O O O O O O O O O Si Si Si Si O Si O O O O O O O O O Si Si Si O O Si O Si Si Si O O Si O Si O O O O O O O O Si O O O O Hf O Hf Hf O O Hf O O Hf O O O O O O O O O Hf O O O O Hf Hf O Hf Hf Hf O O Hf O Hf O O Hf Hf Hf O Hf O Hf Hf O Hf O O O O O O O O O O O O Hf O O Hf O O Hf Hf O O Mo O Li O O Li Li O O O Mo O Li Li O Li O", "tags": "00111101010010011110101010000111100000111001111110000100010111100000100121211221211121122222111212121221122221222221121211111112212111122221121211111111111111111", "positions_angstrom": [[3.792, 8.636, 7.639], [7.759, 6.128, 5.906], [9.419, 1.136, 9.367], [4.822, 0.414, 14.683], [0.005, 8.753, 8.909], [4.774, 9.89, 10.732], [2.529, 9.743, 5.71], [3.91, 5.009, 9.772], [0.84, 8.974, 7.513], [9.687, 7.342, 8.949], [9.82, 1.981, 8.042], [0.315, 0.647, 6.022], [0.992, 8.776, 10.168], [5.934, 2.507, 5.616], [5.158, 8.145, 8.38], [5.415, 9.705, 13.782], [8.015, 3.578, 11.894], [3.222, 1.071, 9.01], [2.581, 3.584, 14.093], [5.305, 6.587, 7.998], [1.431, 2.078, 11.095], [7.894, 6.068, 7.517], [4.648, 4.821, 11.25], [7.062, 10.428, 5.57], [6.369, 3.176, 9.73], [6.581, 5.103, 5.458], [7.075, 1.338, 7.768], [5.059, 8.904, 5.333], [7.426, 7.683, 5.497], [5.147, 8.493, 9.954], [4.697, 9.738, 12.307], [5.862, 0.548, 10.431], [7.346, 4.207, 10.559], [0.003, 4.905, 6.045], [1.467, 10.311, 6.795], [2.9, 5.617, 5.839], [6.392, 8.9, 7.638], [5.436, 4.038, 5.923], [4.245, 3.349, 11.843], [1.25, 5.756, 13.341], [7.988, 1.407, 10.01], [0.161, 3.307, 5.892], [8.515, 2.015, 5.719], [6.181, 5.278, 11.073], [1.803, 0.956, 12.161], [0.0, 1.628, 10.494], [2.488, 2.278, 9.839], [8.141, 3.849, 13.526], [6.343, 1.586, 9.206], [7.073, 1.446, 6.149], [10.377, 5.223, 7.644], [4.625, 1.343, 8.347], [3.629, 8.592, 6.003], [8.548, 4.95, 9.708], [6.535, 8.962, 5.999], [9.963, 1.967, 6.422], [4.356, 5.309, 8.263], [1.573, 3.629, 11.618], [9.2, 5.596, 5.324], [2.872, 3.977, 12.633], [3.33, 10.349, 10.115], [4.402, 1.356, 15.939], [9.527, 10.042, 9.05], [1.372, 5.433, 5.371], [4.016, 4.548, 5.252], [2.956, 5.472, 7.465], [5.168, 4.098, 7.539], [2.117, 0.875, 7.868], [9.426, 4.636, 14.122], [3.246, 7.139, 5.431], [9.157, 5.873, 8.497], [4.959, 2.813, 15.823], [4.817, 7.438, 22.61], [1.158, 3.756, 18.794], [1.319, 10.252, 22.565], [6.523, 10.109, 18.337], [8.244, 9.128, 18.987], [1.319, 3.632, 21.075], [4.819, 8.884, 21.088], [5.093, 8.311, 14.495], [6.571, 5.047, 20.593], [1.392, 7.734, 17.25], [1.205, 6.347, 18.701], [10.094, 9.255, 12.8], [4.818, 3.631, 21.077], [8.017, 2.399, 14.264], [8.368, 7.579, 15.148], [6.571, 10.297, 20.603], [1.318, 4.998, 22.55], [8.316, 10.251, 22.564], [8.321, 4.998, 22.55], [3.069, 5.046, 20.594], [4.844, 4.192, 18.86], [3.669, 6.186, 14.91], [3.215, 10.154, 18.417], [8.316, 2.194, 22.606], [6.175, 5.909, 16.591], [8.316, 7.438, 22.608], [9.227, 0.206, 15.328], [6.568, 6.294, 22.18], [8.339, 5.651, 15.633], [4.817, 2.192, 22.608], [1.319, 8.885, 21.09], [9.931, 10.124, 18.451], [8.864, 1.953, 16.189], [3.069, 2.517, 20.792], [10.069, 7.771, 20.798], [8.318, 8.885, 21.089], [10.067, 10.298, 20.608], [2.984, 5.022, 18.508], [6.568, 7.771, 20.797], [3.068, 10.298, 20.605], [10.068, 6.292, 22.18], [10.067, 1.05, 22.189], [3.068, 6.293, 22.18], [1.348, 9.22, 18.894], [10.018, 5.161, 18.447], [1.318, 2.194, 22.604], [8.72, 9.257, 14.226], [6.568, 1.046, 22.187], [3.502, 6.592, 17.509], [1.277, 9.542, 11.931], [4.814, 0.642, 17.387], [10.432, 1.359, 17.628], [8.461, 3.802, 19.019], [8.239, 6.168, 18.017], [2.248, 1.443, 18.515], [10.068, 2.519, 20.794], [4.822, 10.25, 22.562], [2.649, 3.895, 16.854], [4.82, 4.997, 22.55], [7.792, 3.782, 16.609], [1.381, 7.697, 15.17], [7.004, 4.848, 14.114], [4.951, 7.47, 16.319], [10.069, 5.046, 20.592], [6.567, 2.518, 20.794], [8.317, 3.633, 21.075], [3.069, 7.772, 20.798], [3.036, 8.937, 16.867], [6.802, 4.701, 18.21], [3.068, 1.048, 22.188], [7.9, 0.888, 17.634], [1.318, 7.438, 22.609], [1.602, 2.41, 17.119], [2.705, 1.395, 16.014], [2.118, 4.201, 9.678], [6.4, 8.716, 16.977], [10.14, 8.694, 17.127], [6.422, 3.471, 15.194], [7.339, 1.048, 11.897], [7.005, 9.933, 13.429], [3.536, 5.535, 12.241], [4.804, 9.145, 19.056], [2.367, 6.912, 13.933], [2.542, 8.264, 12.694], [3.802, 4.18, 15.341], [8.234, 7.961, 17.348], [10.277, 5.677, 16.525], [0.732, 4.247, 14.603], [0.245, 2.914, 15.947]]}, "run_times": ["melt and quench of 2 cells with the learned potential PET-MAD, 64 runs (161 atoms): 2,026 to 5,312 s each on 4 vCPUs (AMD EPYC, Intel Xeon).", "r²SCAN relaxation, 128 runs (161 atoms): 101 to 1,311 s each on 16 vCPUs (AMD EPYC, Intel Xeon).", "HSE06 single point, 4 runs (161 atoms): 416 to 1,036 s each on 16 vCPUs (AMD EPYC, Intel Xeon)."]}